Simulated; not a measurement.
{"formula": "CaYInCl6", "space_group": "P-31c", "property": "electric field gradients and quadrupole couplings", "method": {"name": "r²SCAN+rVV10", "program": "dft", "known_error": "In our tests on 74 crystals, 83 quadrupole couplings of various elements lay typically 10% from the measured ones, and within 25% four times in five, though small ones can be far off."}, "notes": ["The gradients are for atoms at rest. Vzz is the tensor's principal value of largest size. A coupling is the size of eQVzz/h, for the isotope's tabulated quadrupole moment Q (Stone, IAEA, INDC(NDS)-0833, 2021).", "Spin–orbit coupling is left out, which can move the gradients at and beside In. In our tests it moved some heavy elements' by next to nothing, and Bi's in Bi₂Se₃ by over half.", "The remaining notes are on the crystal's structure and ground state.", "The gap of a halide in r²SCAN+rVV10 is typically 25 to 35% too narrow, by our tests."], "values": {"sites": {"Ca": {"Vzz_1e21_V_per_m2": 0.37, "asymmetry": 0.0, "isotope": "43Ca", "quadrupole_coupling_size_MHz": 0.368, "highest_NQR_line_MHz": 0.079}, "Y": {"Vzz_1e21_V_per_m2": 0.26, "asymmetry": 0.0}, "In": {"Vzz_1e21_V_per_m2": 0.33, "asymmetry": 0.0, "isotope": "115In", "quadrupole_coupling_size_MHz": 6.2, "highest_NQR_line_MHz": 1.03}, "Cl": {"Vzz_1e21_V_per_m2": -3.57, "asymmetry": 0.66, "Vzz_axis": "at 82° to its shortest bond (to Y)", "isotope": "35Cl", "quadrupole_coupling_size_MHz": 7.06, "highest_NQR_line_MHz": 3.77}}}, "structure": {"cell": {"a": 7.043, "c": 12.914}, "sites": [["Ca", "2c", "1/3", "2/3", 0.25], ["Y", "2d", "2/3", "1/3", 0.25], ["In", "2b", 0, 0, 0], ["Cl", "12i", 0.0091, 0.3783, 0.6331]], "relaxed_in": "r²SCAN+rVV10", "starting_structure": "a calculated one from the Alexandria database"}, "ground_state": {"method": "r²SCAN+rVV10", "program": "dft", "energy_above_hull_meV_per_atom": 33, "magnetic_order": "none"}, "notes_on_the_results": {"notes": ["By Löwdin's projections, Cl's p orbital along the axis of Vzz holds 1.88 electrons, and the two across it 1.80 each on average. These counts move charge from anions to cations, so they compare only between sites with like neighbours, and to about 0.03 electron. In our tests an imbalance of under 0.2 electron followed the gradient poorly."]}, "run_times": {"this_property": ["r²SCAN+rVV10 single point with electric field gradients (18 atoms, 75 k-points): 32 s on 4 vCPUs (Intel Xeon).", "r²SCAN+rVV10 single point (18 atoms, 75 k-points): 44 s on 4 vCPUs (Intel Xeon).", "Together these used 5.1 vCPU-minutes."]}}